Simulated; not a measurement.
{"formula": "Hf2InP", "space_group": "R3m", "property": "relaxed structure and formation energy", "method": {"name": "r²SCAN", "program": "dft", "known_error": "On compounds other than oxides and halides in our tests, it missed measured formation enthalpies by 0.06 eV per atom and volumes by 1.6% on average. Its competing phases and elements may have used any of our builds. Put on one zero, their energies agreed within 0.13 meV per atom in nine of ten, but about one magnetic run in fifty ended in another state."}, "notes": ["A learned potential took the relaxation's first steps, and DFT finished it. No distortion of lower symmetry was looked for, except any that an order of spins or orbitals brings, so the crystal may be unstable against one.", "The values with spin–orbit coupling rest on a further run, with no atom moved. All the others leave it out.", "The hull is built from a list of measured and predicted phases of these elements, in the same method. Most of those were relaxed by a learned potential and then loosely by DFT, which in a few left the potential's cell as it was.", "In our tests the cohesive energies of 22 transition metals missed by 0.4 eV per atom on average, and a compound carries its elements' errors in proportion.", "The states at the Fermi level are averaged over about 0.1 eV.", "A label such as Hf1 counts that element's sites, in the structure's order.", "Our list of phases has no other structure of this formula, so none was compared."], "structure": {"cell": {"a": 3.527, "c": 22.973}, "sites": [["Hf", "3a", 0, 0, 0], ["Hf", "3a", 0, 0, 0.2047], ["In", "3a", 0, 0, 0.4351], ["P", "3a", 0, 0, 0.6027]], "relaxed_in": "r²SCAN", "before_relaxation": {"source": "a calculated one from the Alexandria database", "space_group": "R3m", "cell": {"a": 3.535, "c": 23.108}, "sites": [["Hf", "3a", 0, 0, 0], ["Hf", "3a", 0, 0, 0.2049], ["In", "3a", 0, 0, 0.4352], ["P", "3a", 0, 0, 0.6027]]}}, "values": {"formation_energy_eV_per_atom": -0.824, "energy_above_hull_meV_per_atom": 60, "cohesive_energy_eV_per_atom": 5.45, "band_gap_eV": 0.0, "states_at_fermi_level_per_eV_per_atom": 0.41, "unenhanced_sommerfeld_coefficient_mJ_per_K2_per_mol_of_atoms": 0.97, "density_g_per_cm3": 10.12, "volume_Å3_per_atom": 20.62, "magnetic_order": "none", "formation_energy_with_spin_orbit_eV_per_atom": -0.827, "band_gap_with_spin_orbit_eV": 0.0, "states_at_fermi_level_with_spin_orbit_per_eV_per_atom": 0.42, "dimensions_of_bonding": 3, "is_polar": true, "nearest_neighbours_Å": {"Hf–P": 2.51, "Hf–In": 3.1}, "neighbours": {"Hf1": "3 P at 2.51 Å, 3 In at 3.10 Å and 9 Hf (6 at 3.53 and 3 at 3.59 Å)", "Hf2": "3 P at 2.52 Å, 3 In at 3.12 Å and 9 Hf (6 at 3.53 and 3 at 3.59 Å)", "In": "6 Hf (3 at 3.10 and 3 at 3.12 Å) and 6 In at 3.53 Å", "P": "6 Hf (3 at 2.51 and 3 at 2.52 Å) [PHf₆ octahedron]"}, "lowest_mixture_of_other_formulas": [{"formula": "Hf3P2", "space_group": "Pnma", "share_of_atoms": 0.598, "formation_energy_eV_per_atom": -1.26, "structure_is_from": "the Materials Project"}, {"formula": "Hf2In5", "space_group": "P4/mbm", "share_of_atoms": 0.304, "formation_energy_eV_per_atom": -0.251, "structure_is_from": "the Materials Project"}, {"formula": "Hf5In3P", "space_group": "P6_3/mcm", "share_of_atoms": 0.098, "formation_energy_eV_per_atom": -0.548, "structure_is_by_analogy": true}], "energy_above_that_mixture_meV_per_atom": 60}, "notes_on_the_results": {"notes": ["Through its 3 P, each Hf shares edges with 3 Hf, and corners with 9 Hf (Hf–P–Hf 89 to 180°). That count leaves out In.", "The formation energy is relative to hcp Hf, tetragonal In and black P (measured enthalpies usually start from red P or else from white P, which lies higher).", "No lower state came from starting with parallel spins."]}, "run_times": {"relaxation_and_ground_state": ["The learned potential PET-MAD, first guess at the structure, which DFT may not use (4 atoms): 11 s on 4 vCPUs (AMD EPYC).", "r²SCAN single point, 4 runs (4 atoms): from 6 s (121 k-points, spin-polarised) to 12 s (400 k-points, spin-polarised, light settings) on 4 vCPUs (AMD EPYC), summing to 35 s.", "r²SCAN relaxation (4 atoms, 578 k-points, 4 steps): 15 s on 4 vCPUs (AMD EPYC).", "r²SCAN relaxation (4 atoms, 2,700 k-points, 4 steps): 14 s on 16 vCPUs (AMD EPYC).", "r²SCAN single point with band energies (4 atoms, 675 k-points, bands at 267 k-points): 22 s on 4 vCPUs (AMD EPYC).", "r²SCAN single point with density of states (4 atoms, 2,048 k-points): 35 s on 4 vCPUs (AMD EPYC).", "r²SCAN+SOC single point with density of states (4 atoms, 2,048 k-points): 27 s on 16 vCPUs (AMD EPYC).", "Together these used 19 vCPU-minutes."]}}